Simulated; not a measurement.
{"formula": "Tl2BaTe2", "space_group": "R-3m", "property": "refractive index and optical absorption", "method": {"name": "r²SCAN+rVV10 by independent particles, moved to HSE06's gap, without excitons, local fields, phonons or spin–orbit coupling", "program": "dft", "known_error": "In our tests on 54 crystals with direct gaps over 1.2 eV, it missed the refractive index measured below the gap by 3% on average, while Abbe numbers were about a quarter too high, and absorption near the edge was often only half the measured."}, "notes": ["If p, d or f levels of Tl and Te form a band edge, spin–orbit coupling mixes them, which can brighten a weak or forbidden transition, though not one that parity forbids.", "The onsets share the error of HSE06's gap. In our tests on 56 compounds of Tl, Pb or Bi, HSE06 without spin–orbit coupling missed the measured gap by 0.5 eV on average, and was usually too wide.", "The remaining notes are on the crystal's structure and ground state.", "The gap in r²SCAN+rVV10 is typically 20 to 30% too narrow, by our tests.", "With spin–orbit coupling a gap in r²SCAN+rVV10 is usually too narrow, so it needn't be nearer the real one than the gap without."], "caution": "Some of these results are doubtful; see the notes after them.", "structure": {"cell": {"a": 4.854, "c": 28.055}, "sites": [["Tl", "6c", 0, 0, 0.2012], ["Ba", "3a", 0, 0, 0], ["Te", "6c", 0, 0, 0.4066]], "relaxed_in": "r²SCAN+rVV10", "starting_structure": "a calculated one from the Alexandria database"}, "values": {"refractive_index_at_long_wavelengths": 2.98, "electronic_permittivity": 8.91, "refractive_index_at_589_nm": 3.53, "refractive_index_at_589_nm_by_polarisation": {"across c": 3.64, "along c": 3.32}, "birefringence_at_long_wavelengths": 0.18, "birefringence_at_589_nm": 0.319, "abbe_number": null, "onset_of_direct_absorption_at_1_per_μm_eV": 2.44, "onset_above_band_gap_eV": 0.67, "onset_of_direct_absorption_at_10_per_μm_eV": 2.72, "direct_absorption_at_589_nm_per_μm": 0, "efficiency_of_an_ideal_solar_cell_0.5_μm_thick_by_direct_absorption_percent": 9.5}, "ground_state": {"method": "r²SCAN+rVV10", "program": "dft", "energy_above_hull_meV_per_atom": 19, "magnetic_order": "none"}, "notes_on_the_results": {"notes": ["Every transition is moved up by 0.23 eV, which makes the least direct gap 2.22 eV, as in HSE06. The band gap in HSE06 is 1.78 eV, and without phonons nothing is absorbed between the two.", "The transition across r²SCAN+rVV10's least direct gap, at Γ, is weak: its Kane energy 2|p|²/m is 0.05 eV, as a mean over polarisations (0.00 across c and 0.15 along c). The first transition at that point whose mean Kane energy is 1 eV or more lies 0.38 eV higher.", "The polarisations' onsets lie close together: their spread, from where one reaches 1 per μm to where all do, is 0.01 eV.", "Up to 9 eV, the mean ε₂, smoothed by 0.1 eV, has peaks of 25 at 3.6 eV and 3.2 at 6.6 eV.", "The mean index rises by 0.7424 from 656 to 486 nm, for an Abbe number of 3.4, which doesn't count, since the crystal absorbs at or near those wavelengths.", "Sunlight (AM1.5G) offers 20.3 mA/cm² above the band gap of 1.78 eV, of which a film 500 nm thick on a mirror, with no reflection at its front, absorbs 7.1 by direct transitions. With only the radiative loss of a perfect absorber with that gap, a film's efficiency would be 9.5%. With so indirect a gap a real film also absorbs with a phonon's help, as silicon does, and could be far more efficient.", "Spin–orbit coupling, which is left out, narrows the least direct gap by 0.66 eV, and may move the onsets by as much. The absorption at 589 nm could then be much stronger. A solar cell's efficiency could be far from this one."]}, "run_times": {"this_property": ["HSE06 single point with band energies (5 atoms, 50 k-points, bands at 3 k-points): 12 s on 16 vCPUs (AMD EPYC).", "r²SCAN+rVV10 single point with independent-particle optics (5 atoms, 100 k-points, 72 bands, k·p interpolation between the k-points): 24 s on 4 vCPUs (Intel Xeon).", "r²SCAN+rVV10 single point with independent-particle optics (5 atoms, 100 k-points, 1 k-point for the optics, 17 empty bands): 17 s on 4 vCPUs (Intel Xeon).", "Together these used 5.9 vCPU-minutes."]}}